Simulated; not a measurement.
{"formula": "RhCu8Zn6", "space_group": "R-3", "property": "plasma frequency and Fermi velocity", "method": {"name": "r²SCAN", "program": "The DFT code and BoltzTraP2 26.3.1", "known_error": "In our tests on 28 metals, its plasma frequencies missed the measured ones by 13% in the median and were mostly too high, most of all in the magnets Fe and FeSn, at 1.7 and 2.6 times the measured."}, "notes": ["BoltzTraP2 interpolated the bands from 1342 irreducible k-points. The sums over the Fermi surface are at 300 K, without spin–orbit coupling. The plasma frequency is Drude's, unscreened. All electrons are taken to have one mean free path λ, which isn't calculated. Correlations that make electrons heavier are left out."], "values": {"plasma_frequency_eV": 5.41, "rms_fermi_velocity_1e5_m_per_s": 6.32, "resistivity_times_mean_free_path_1e-16_ohm_m2": 11.3, "lowest_plasma_frequency_eV": 4.96, "highest_plasma_frequency_eV": 5.62, "resistivity_times_mean_free_path_along_best_axis_1e-16_ohm_m2": 10.8, "resistivity_times_mean_free_path_along_worst_axis_1e-16_ohm_m2": 12.5}, "structure": {"cell": {"a": 6.45, "c": 16.117}, "sites": [["Rh", "3a", 0, 0, 0], ["Cu", "6c", 0, 0, 0.1591], ["Cu", "18f", 0.0422, 0.2543, 0.5599], ["Zn", "18f", 0.0423, 0.2591, 0.721]], "relaxed_in": "r²SCAN", "starting_structure": "a calculated one from the Alexandria database"}, "ground_state": {"method": "r²SCAN", "program": "dft", "energy_above_hull_meV_per_atom": 106, "magnetic_order": "none"}, "notes_on_the_results": {"notes": ["The plasma frequency is 5.62 eV in the ab plane and 4.96 along c, with a root mean square of 5.41. On their own k-mesh, these sums have 0.36 states per eV and atom at the Fermi level.", "The resistivity times λ is 10.8 × 10⁻¹⁶ Ω m² in the ab plane and 12.5 along c, with a harmonic mean of 11.3."]}, "run_times": {"this_property": ["r²SCAN single point with band energies, 8 runs (15 atoms, 6×6×6 k-mesh): from 15 s (bands at 172 k-points) to 96 s (bands at 464 k-points) on 16 vCPUs (Intel Xeon), summing to 6.6 min.", "BoltzTraP2, band interpolation and Boltzmann transport, 4 runs (15 atoms, 6 bands): from 10 s (60 irreducible k-points) to 22 s (464 irreducible k-points) on 4 vCPUs (AMD EPYC), summing to 59 s.", "Together these used 1.8 vCPU-hours."]}}